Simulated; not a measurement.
{"formula": "Cr3Cl5F", "space_group": "Cmmm", "property": "band gap", "method": {"name": "HSE06, without phonons or spin–orbit coupling", "program": "dft", "known_error": "In our tests on 44 magnetic insulators of 3d metals, HSE06 missed the measured gap, mostly an edge of absorption, by 0.7 eV on average, and was usually too wide."}, "notes": ["Whether the gap is direct is judged in the zone of the magnetic cell, which is twice as large as the crystal's primitive cell and folds its bands.", "Excitations within a partly filled d shell can absorb light far below this gap.", "The remaining notes are on the crystal's structure and ground state.", "r²SCAN+U+rVV10 can choose the wrong magnetic order, or give one to a crystal that really has none."], "caution": "The crystal's structure or ground state is in some doubt; see the notes after the results.", "structure": {"cell": {"a": 9.08, "b": 25.049, "c": 3.394}, "sites": [["Cr", "2a", 0, 0, 0], ["Cr", "2c", 0.5, 0, 0.5], ["Cr", "4i", 0, 0.3533, 0], ["Cr", "4j", 0, 0.1745, 0.5], ["Cl", "4g", 0.3167, 0, 0], ["Cl", "4j", 0, 0.0653, 0.5], ["Cl", "4j", 0, 0.2865, 0.5], ["Cl", "8p", 0.1836, 0.1725, 0], ["F", "4j", 0, 0.4006, 0.5]], "relaxed_in": "r²SCAN+U+rVV10 (U = 1 eV on Cr)", "starting_structure": "a guess, made by putting other elements into another crystal's structure, and relaxing or resizing it with learned potentials"}, "values": {"band_gap_eV": 3.34, "gap_type": "indirect, but nearly direct", "least_direct_gap_eV": 3.36, "sizes_of_the_largest_moments_within_atomic_spheres_μB": {"Cr": 3.45}}, "ground_state": {"method": "r²SCAN+U+rVV10", "program": "dft", "energy_above_hull_meV_per_atom": 54, "band_gap_eV": 1.76, "magnetic_order": "antiferromagnetic", "kind_of_order_is_decided_in_this_method": false}, "notes_on_the_results": {"notes": ["The remaining notes are on the crystal's structure and ground state.", "The lowest calculated mixture of competing phases rests on the fitted energy of Cr, with which that metal's compounds are usually off by 0.1 eV for each of its atoms, and seldom by over 0.3. Alloys and other metal-rich compounds of Cr are left out in r²SCAN+U+rVV10, and one of them might lower the mixture.", "In its magnetic order, a distortion shifts atoms by up to 0.02 Å, which is averaged out in the structure that is given."]}, "run_times": {"this_property": ["HSE06 single point with band energies (36 atoms, 9 k-points, bands at 6 k-points, spin-polarised): 82 s on 32 vCPUs (AMD EPYC)."]}}